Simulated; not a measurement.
{"formula": "Fe2NiRh", "space_group": "Pmmm", "property": "relaxed structure and formation energy", "method": {"name": "r²SCAN", "program": "dft", "known_error": "On magnetic metals in our tests, it missed measured formation enthalpies by 0.08 eV per atom and volumes by 2% on average. Its competing phases and elements may have used any of our builds. Put on one zero, their energies agreed within 0.13 meV per atom in nine of ten, but about one magnetic run in fifty ended in another state."}, "notes": ["A learned potential took the relaxation's first steps, and DFT finished it. No distortion of lower symmetry was looked for, except any that an order of spins or orbitals brings, so the crystal may be unstable against one.", "The hull is built from a list of measured and predicted phases of these elements, in the same method. Most of those were relaxed by a learned potential and then loosely by DFT, which in a few left the potential's cell as it was.", "In our tests the cohesive energies of 22 transition metals missed by 0.4 eV per atom on average, and a compound carries its elements' errors in proportion.", "The states at the Fermi level are averaged over about 0.1 eV.", "The formation energy is relative to ferromagnetic bcc Fe, ferromagnetic fcc Ni and fcc Rh.", "Our list of phases has no other structure of this formula, so none was compared.", "r²SCAN puts the magnetic metals Cr, Fe and Co too low in energy beside many of their compounds, so one that has been made can seem unstable, most of all where that element is among its competing phases. In our tests, the formation energies of CoSb, Co₂P, Zr₂Co, HfCo₂, FeGe, FeSi and Cr₃Si lay about 0.1 to 0.2 eV per atom above measured ones, but those of Pt's alloys with Cr or Fe (CrPt₃, FePt, FePt₃ and Fe₃Pt) lay about as far below.", "The calculation leaves out spin–orbit coupling, which is strong on Rh, and can change or remove the moments, and with them the order and any gap.", "r²SCAN can give a metal moments that are too large, or that the real one lacks, and can choose the wrong order."], "structure": {"cell": {"a": 2.778, "b": 3.283, "c": 5.459}, "sites": [["Fe", "2q", 0, 0, 0.2382], ["Ni", "1f", 0.5, 0.5, 0], ["Rh", "1h", 0.5, 0.5, 0.5]], "relaxed_in": "r²SCAN", "before_relaxation": {"source": "a calculated one from the Alexandria database", "space_group": "Pmmm", "cell": {"a": 2.639, "b": 3.58, "c": 5.244}, "sites": [["Fe", "2q", 0, 0, 0.2393], ["Ni", "1f", 0.5, 0.5, 0], ["Rh", "1h", 0.5, 0.5, 0.5]]}}, "values": {"formation_energy_eV_per_atom": -0.102, "energy_above_hull_meV_per_atom": 83, "cohesive_energy_eV_per_atom": 4.96, "band_gap_eV": 0.0, "states_at_fermi_level_per_eV_per_atom": 0.79, "unenhanced_sommerfeld_coefficient_mJ_per_K2_per_mol_of_atoms": 1.87, "density_g_per_cm3": 9.11, "volume_Å3_per_atom": 12.45, "magnetic_order": "ferromagnetic", "kind_of_order_is_decided_in_this_method": true, "net_moment_μB_per_formula_unit": 8.01, "dimensions_of_bonding": 3, "is_polar": false, "nearest_neighbours_Å": {"Fe–Ni": 2.51, "Fe–Rh": 2.58}, "neighbours": {"Fe": "4 Ni at 2.51 Å, 4 Rh at 2.58 Å and 4 Fe (1 at 2.60, 2 at 2.78 and 1 at 2.86 Å)", "Ni": "8 Fe at 2.51 Å, 2 Rh at 2.73 Å and 2 Ni at 2.78 Å [cuboctahedron]", "Rh": "8 Fe at 2.58 Å, 2 Ni at 2.73 Å and 2 Rh at 2.78 Å [cuboctahedron]"}, "lowest_mixture_of_other_formulas": [{"formula": "Fe5Rh3", "space_group": "Cmmm", "share_of_atoms": 0.667, "formation_energy_eV_per_atom": -0.212, "structure_is_from": "Alexandria"}, {"formula": "FeNi3", "space_group": "Pm-3m", "share_of_atoms": 0.333, "formation_energy_eV_per_atom": -0.13, "structure_is_from": "the Materials Project"}], "energy_above_that_mixture_meV_per_atom": 83}, "run_times": {"relaxation_and_ground_state": ["The learned potential PET-OMat, first guess at the structure, which DFT may not use (4 atoms): 9 s on 4 vCPUs (AMD EPYC).", "r²SCAN single point, 27 runs: from 6 s (4 atoms, 840 k-points, light settings) to 34 s (8 atoms, 432 k-points, spin-polarised, light settings) on 4 vCPUs (Intel Xeon), summing to 10 min.", "r²SCAN single point, 2 runs (8 atoms, spin-polarised): 18 s (858 k-points) and 22 s (1,008 k-points) on 16 vCPUs (Intel Xeon).", "r²SCAN relaxation, 8 runs (spin-polarised): from 11 s (4 atoms, 720 k-points, 7 steps) to 43 s (8 atoms, 858 k-points, 4 steps) on 16 vCPUs (Intel Xeon), summing to 3.0 min.", "r²SCAN single point with band energies (4 atoms, 4,212 k-points, bands at 670 k-points, spin-polarised): 20 s on 16 vCPUs (Intel Xeon).", "Together these used 1.8 vCPU-hours."]}}